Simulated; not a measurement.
{"formula": "BaGeSi3O9", "space_group": "P-6c2", "property": "point defect", "of": {"defect": "Ge on Si's site"}, "method": {"name": "HSE06 supercell at one k-point, with the atoms held where r²SCAN left them after a search in PBEsol, and corrected for its size", "program": "VASP 6.6.1, with our DFT code for the band gap and the permittivities, and pydefect 0.10.1 for the correction", "known_error": "This sort of defect wasn't checked systematically, but donors' levels deeper than 0.1 eV were 0.3 eV from measured ones on average, and anion vacancies' 0.5 eV."}, "notes": ["Charges from +2 to −2 were calculated, in a supercell of 84 atoms whose images lie 9.6 Å apart. There, at one mean-value k-point, away from Γ, VASP relaxed 19 defect structures with PBEsol, and then, with r²SCAN, the best at each charge that the defect held. A relaxation stops, often at its first step in the second functional, once it is predicted to gain under 4 meV more in the first or 8 meV in the second, and that gain is counted. One that runs out of steps may have up to 50 meV left. The size correction (after Kumagai and Oba) uses a static permittivity of 7.6 to 8.5 by axis.", "An electron that might trap itself beside it wasn't sought.", "The remaining notes are on the crystal's structure and ground state.", "The gap in r²SCAN is typically 20 to 30% too narrow, by our tests."], "caution": "Some of these results are doubtful; see the notes after them.", "structure": {"cell": {"a": 6.599, "c": 9.572}, "sites": [["Ba", "2a", 0, 0, 0], ["Ge", "2c", "1/3", "2/3", 0], ["Si", "6k", 0.4529, 0.039, 0.25], ["O", "6k", 0.4075, 0.2635, 0.25], ["O", "12l", 0.1013, 0.4281, 0.1097]], "relaxed_in": "r²SCAN", "starting_structure": "a calculated one from the Materials Cloud three-dimensional crystals database, as copied in the data set Massive Atomic Diversity"}, "values": {"stable_charges": null, "transition_levels": null}, "ground_state": {"method": "r²SCAN", "program": "our DFT code", "energy_above_hull_meV_per_atom": 0, "magnetic_order": "none"}, "notes_on_the_results": {"notes": ["VASP then ran HSE06 on four of the defect's structures and on the perfect cell, with the atoms held. Those are the states that were stable in r²SCAN or might become so, and the hybrid hasn't tested any other charge. The valence-band top is the perfect cell's highest level, moved by r²SCAN's step from its k-point to the true top, and the gap of 6.0 eV is HSE06's by our DFT code.", "Its levels in HSE06 aren't settled, since the study in r²SCAN, with self-interaction taken out, traps a hole on it, and the hybrid binds it less than that study does, and by under 0.6 eV if at all, on a structure from that study.", "Counting from the valence-band top, the study from r²SCAN's energies, in the same gap, has (+1/0) at 0.70 eV; (0/−2) at 5.31 eV. That study's energy at a charge of +1 isn't plain r²SCAN's, whose self-interaction tends to spread a carrier. The trapped hole's energy is taken from its orbital, as calculated in the same structure without that carrier. Not all of that study's levels are settled.", "These further numbers aren't settled. By HSE06's own states, at +1, 0, −1 and −2, (+1/0) lies 0.00 eV inside the valence band, and (0/−2) lies 0.63 eV below the conduction-band bottom."]}, "run_times": {"this_property": ["Our DFT code, r²SCAN single point (28 atoms, 48 k-points): 13 s on 4 vCPUs (AMD EPYC).", "Our DFT code, HSE06 single point with band energies (28 atoms, 18 k-points, bands at 1 k-point): 77 s on 16 vCPUs (AMD EPYC).", "Our DFT code, r²SCAN single point with band energies (28 atoms, 75 k-points, bands at 4 k-points): 19 s on 4 vCPUs (AMD EPYC).", "Our DFT code, r²SCAN DFPT Γ-point phonons, permittivity and Born charges with their ground state (28 atoms, 48 k-points, further k-points of its own for the field's response): 85 s on 16 vCPUs (AMD EPYC).", "pydefect, finite-size charge corrections, 26 runs: 2 to 7 s each on 4 vCPUs, summing to 70 s.", "Its runs, timed or not, include those on the perfect crystal, and the semilocal search for the defect's structures."]}}